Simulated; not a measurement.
{"formula": "Ti6Mn5Ir", "space_group": "Immm", "property": "Bader charges", "method": {"name": "r²SCAN, with Bader's analysis of the density", "program": "our DFT code", "known_error": "In our tests on over 100 crystals, our DFT code's and VASP's mean charges of an element differed by 0.01 e in the median, and by about 0.3 e at most, in perchlorates, where our DFT code's match a calculation with all the electrons."}, "notes": ["Sites are numbered by element in the order of the structure's list, and are given only where an element's atoms differ by 0.05 e or more.", "A Bader charge is not an oxidation state: in a salt it's usually smaller, and in an alloy it also counts how the atoms share the space.", "Our own script averages the atoms' charges, and gives any maximum of the density on a bond between two like atoms of a non-metal or metalloid to those atoms.", "Electrons between the atoms, as in an electride, count as an atom's unless the density has a maximum there.", "The values leave out spin–orbit coupling.", "The remaining notes are on the crystal's structure and ground state.", "r²SCAN can give a metal moments that are too large, or that the real one lacks, and can choose the wrong order."], "structure": {"cell": {"a": 4.27, "b": 6.042, "c": 12.769}, "sites": [["Ti", "4g", 0, 0.2438, 0], ["Ti", "8l", 0, 0.2531, 0.3312], ["Mn", "2b", 0, 0.5, 0.5], ["Mn", "4i", 0, 0, 0.1665], ["Mn", "4j", 0.5, 0, 0.3316], ["Ir", "2c", 0.5, 0.5, 0]], "relaxed_in": "r²SCAN", "starting_structure": "a calculated one from the Alexandria database"}, "values": {"mean_charges_e": {"Ti": 1.21, "Mn": -0.98, "Ir": -2.33}, "charges_of_unlike_sites_e": {"Ti1": 1.24, "Ti2": 1.19, "Mn1": -0.88, "Mn2": -1.13, "Mn3": -0.89}, "mean_basin_volumes_Å3": {"Ti": 9.9, "Mn": 16.3, "Ir": 23.5}}, "ground_state": {"method": "r²SCAN", "program": "our DFT code", "energy_above_hull_meV_per_atom": 0, "magnetic_order": "ferrimagnetic"}, "run_times": {"this_property": ["Our DFT code, r²SCAN single point with Bader charges (12 atoms, 540 k-points, spin-polarised): 66 s on 16 vCPUs (AMD EPYC)."]}}